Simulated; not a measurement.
{"formula": "Bi2MgTe4", "space_group": "R-3m", "property": "Seebeck coefficient against doping and temperature", "of": {"carriers": "electrons"}, "method": {"name": "Boltzmann equation at a constant relaxation time, on r²SCAN's bands with spin–orbit coupling and without rVV10", "program": "The DFT code and BoltzTraP2 26.3.1", "known_error": "In our tests on 18 doped crystals with gaps under 1 eV in r²SCAN, it missed 76 measured coefficients by 24 μV/K in the median, and nine in ten by under 100. Our checks add no k-points between the lines that a note describes, so a value can occasionally be off by several times what they show, above all where many bands cross near an edge, as in a supercell."}, "notes": ["The undoped values hang on the gap, and the coefficient above all on the assumption that electrons and holes have the same relaxation time. At 300 K they hold only for a perfect crystal, since a real one's defects can outnumber so few carriers.", "Each mass is that of one parabolic band with as many electrons and the same conductivity or Seebeck coefficient. Those are of the electrons alone, and count the undoped crystal's own among them.", "While one sign of carrier conducts, the coefficient depends on how the relaxation time changes with energy, and not on its length. The second set of values has scattering in proportion to the density of states, which in doped crystals missed measurements by more, nearly always falling short, and sometimes had the wrong sign.", "Doping only moves the Fermi level in the static crystal's bands, which is crude at 10²¹ per cm³. Phonon drag and polarons are left out, and whether the crystal can be so doped or so heated isn't calculated.", "The remaining notes are on the crystal's structure and ground state.", "The ground state's two gaps alone don't show whether spin–orbit coupling has inverted the bands.", "Without spin–orbit coupling, the gap in r²SCAN+rVV10 of a compound of Pb, Bi or Po can be far wider than the real one, as it is in PbTe and Bi₂Te₃.", "With spin–orbit coupling a gap in r²SCAN+rVV10 is usually too narrow, unless the bands are inverted, so it needn't be nearer the real one than the gap without."], "caution": "Some of these results are doubtful; see the notes after them.", "values": {"net_doping_per_cm3": [1e+18, 1e+19, 1e+20, 1e+21], "seebeck_coefficient_microvolt_per_K": {"300 K": [-320, -154, -48, null], "600 K": [-152, -231, -112, null], "900 K": [-64, -142, -164, null]}, "seebeck_coefficient_with_scattering_by_density_of_states_microvolt_per_K": {"300 K": [-236, -71, -9, null], "600 K": [-174, -150, -35, null], "900 K": [-117, -131, -70, null]}, "seebeck_coefficient_by_axis_microvolt_per_K": {"a": {"300 K": [-323, -156, -48, null], "600 K": [-175, -235, -110, null], "900 K": [-87, -158, -161, null]}, "c": {"300 K": [-254, -72, -122, null], "600 K": [218, -76, -218, null], "900 K": [270, 173, -283, null]}}, "conductivity_over_relaxation_time_1e18_per_ohm_m_s": {"300 K": [0.12, 0.99, 5.1, null], "600 K": [0.27, 0.75, 4.8, null], "900 K": [0.96, 1.1, 4.5, null]}, "conductivity_over_relaxation_time_by_axis_1e18_per_ohm_m_s": {"a": {"300 K": [0.17, 1.4, 7.6, null], "600 K": [0.38, 1.1, 7.1, null], "900 K": [1.3, 1.6, 6.6, null]}, "c": {"300 K": [0.015, 0.088, 0.068, null], "600 K": [0.047, 0.052, 0.18, null], "900 K": [0.19, 0.16, 0.31, null]}}, "undoped_seebeck_coefficient_microvolt_per_K": {"300 K": -184, "600 K": -94, "900 K": -52}, "undoped_seebeck_coefficient_with_scattering_by_density_of_states_microvolt_per_K": {"300 K": -262, "600 K": -154, "900 K": -114}, "undoped_seebeck_coefficient_by_axis_microvolt_per_K": {"a": {"300 K": -238, "600 K": -121, "900 K": -76}, "c": {"300 K": 296, "600 K": 258, "900 K": 279}}, "undoped_conductivity_over_relaxation_time_1e18_per_ohm_m_s": {"300 K": 0.0096, "600 K": 0.25, "900 K": 0.95}, "undoped_conductivity_over_relaxation_time_by_axis_1e18_per_ohm_m_s": {"a": {"300 K": 0.013, "600 K": 0.34, "900 K": 1.3}, "c": {"300 K": 0.0029, "600 K": 0.053, "900 K": 0.19}}, "undoped_carriers_of_each_sign_per_cm3": {"300 K": 5.3e+16, "600 K": 2.2e+18, "900 K": 1.1e+19}, "fermi_level_above_the_conduction_band_bottom_eV": {"300 K": [-0.03, 0.05, 0.18, null], "600 K": [-0.08, -0.01, 0.16, null], "900 K": [-0.08, -0.05, 0.12, null]}, "conductivity_mass_in_electron_masses": {"300 K": [0.24, 0.28, 0.55, null], "600 K": [0.38, 0.4, 0.59, null], "900 K": [0.51, 0.52, 0.64, null]}, "seebeck_mass_in_electron_masses": {"300 K": [0.26, 0.29, 0.35, null], "600 K": [0.34, 0.35, 0.44, null], "900 K": [0.43, 0.43, 0.52, null]}, "highest_power_factor_over_relaxation_time_1e10_W_per_m_K2_s": {"300 K": 3.1, "600 K": 9.1, "900 K": 19}, "doping_at_that_power_factor_per_cm3": {"300 K": 4e+20, "600 K": 4e+20, "900 K": 1e+21}, "seebeck_coefficient_at_that_power_factor_microvolt_per_K": {"300 K": -46, "600 K": -76, "900 K": -79}, "with_a_coefficient_of_at_least_100_microvolt_per_K": {"highest_power_factor_over_relaxation_time_1e10_W_per_m_K2_s": {"300 K": 2.4, "600 K": 6.4, "900 K": 18}, "doping_at_that_power_factor_per_cm3": {"300 K": 1e+19, "600 K": 1e+20, "900 K": 5e+20}, "seebeck_coefficient_at_that_power_factor_microvolt_per_K": {"300 K": -144, "600 K": -100, "900 K": -101}}, "gap_of_these_bands_eV": 0.23}, "structure": {"cell": {"a": 4.337, "c": 42.497}, "sites": [["Bi", "6c", 0, 0, 0.2455], ["Mg", "3a", 0, 0, 0], ["Te", "6c", 0, 0, 0.1282], ["Te", "6c", 0, 0, 0.3714]], "relaxed_in": "r²SCAN+rVV10", "starting_structure": "a calculated one from the Alexandria database"}, "ground_state": {"method": "r²SCAN+rVV10", "program": "dft", "energy_above_hull_meV_per_atom": 12, "magnetic_order": "none"}, "notes_on_the_results": {"notes": ["The undoped crystal's own electrons and holes change the coefficient by 10 μV/K or more up to 10¹⁹ per cm³ at 600 K and up to 10¹⁹ at 900 K, and the second set's often at heavier doping and lower temperature too. Those values hang on the gap, and on giving electrons and holes the same relaxation time. r²SCAN usually makes a gap too narrow. HSE06 gives these bands a gap of 0.32 eV.", "The bands have a gap of 0.23 eV, against a gap of 1.04 eV without spin–orbit coupling.", "The sums count the calculated bands' states within 1.2 eV of the band edges, with BoltzTraP2's limit on the Fermi function's argument (fd._FD_XMAX) set to 60. For the second set, our script finds the mean squared velocity at each energy in bins of 0.005 meV, on up to eight randomly shifted k-meshes.", "BoltzTraP2 interpolated the bands from 811 k-points that symmetry leaves distinct, and misses further points near the edges by about 1 meV. The crystal's lattice planes lie up to 14.2 Å apart, so each k-point near a band edge was put on a line of 16 across the zone, at right angles to those planes. As a check, the sums were repeated with lines of half as many, and with a Fourier series that is smoother from one line to the next, and on a coarser mesh of the interpolated bands, each time with other random shifts. That changes the given tables of Seebeck coefficients and conductivities by 3% or less, with a coefficient's size taken as at least 86 μV/K and at most 500.", "A null Seebeck coefficient at one doping is where the Fermi level would lie over 0.5 eV beyond the gap, which wasn't calculated.", "The values without an axis are for grains of all orientations side by side. It can conduct under 5% as well along c as it does at best, so the coefficient there is of little use, and a few carriers of the other sign can set it.", "The highest power factor is sought among the dopings of 10¹⁷ to 10²¹ per cm³ that give the coefficient the carriers' own sign, and leave the Fermi level within 0.5 eV of the gap. At 900 K it is still rising at one of those limits. At 300, 600 and 900 K its coefficient is under 100 μV/K in size, so the carriers' own conduction of heat would leave a poor thermoelectric."]}, "run_times": {"this_property": ["r²SCAN single point, 2 runs (7 atoms): 7 s (49 k-points) and 12 s (196 k-points) on 4 vCPUs (AMD EPYC).", "r²SCAN single point with band energies, 3 runs (7 atoms, 49 k-points): from 8 s (bands at 12 k-points) to 16 s (bands at 43 k-points) on 4 vCPUs (AMD EPYC), summing to 39 s.", "r²SCAN+SOC single point with band energies, 3 runs (7 atoms, 49 k-points): from 12 s (bands at 24 k-points) to 19 s (bands at 66 k-points) on 16 vCPUs (Intel Xeon), summing to 44 s.", "r²SCAN+SOC single point with band energies (7 atoms, 49 k-points, bands at 12 k-points): 27 s on 4 vCPUs (Intel Xeon).", "r²SCAN+SOC single point with band energies, 3 runs (7 atoms, 49 k-points): from 2.2 min (bands at 240 k-points) to 7.6 min (bands at 239 k-points) on 4 vCPUs (Intel Xeon), summing to 16 min.", "BoltzTraP2, band interpolation and Boltzmann transport, 4 runs (7 atoms, 8 bands): from 19 s to 44 s (both of those: 811 irreducible k-points) on 4 vCPUs (AMD EPYC), summing to 1.8 min.", "Together these used 88 vCPU-minutes."]}}